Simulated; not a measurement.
{"formula": "CaMgSi", "space_group": "P4/nmm", "property": "band gap", "method": {"name": "HSE06, without phonons or spin–orbit coupling, but for the values that name the coupling", "program": "dft", "known_error": "In our tests on 27 semiconductors to which it gave under 1 eV, HSE06 missed the measured gap by 0.2 eV on average."}, "notes": ["The change that spin–orbit coupling makes to the gap is from HSE06 made self-consistent with it."], "structure": {"origin_choice": 2, "cell": {"a": 4.381, "c": 7.282}, "sites": [["Ca", "2c", 0.25, 0.25, 0.3455], ["Mg", "2a", 0.75, 0.25, 0], ["Si", "2c", 0.25, 0.25, 0.7692]], "relaxed_in": "r²SCAN", "starting_structure": "a calculated one from the Alexandria database"}, "values": {"band_gap_eV": 0.47, "gap_type": "direct", "valence_top_at": "Γ", "conduction_bottom_at": "Γ", "least_direct_gap_eV": 0.47, "band_gap_with_spin_orbit_eV": 0.45, "least_direct_gap_with_spin_orbit_eV": 0.45}, "measured": ["Measured on CaMgSi (Pnma): band gap 0.26 eV (photoemission)."], "ground_state": {"method": "r²SCAN", "program": "dft", "energy_above_hull_meV_per_atom": 25, "band_gap_eV": 0.23, "magnetic_order": "none"}, "notes_on_the_results": {"notes": ["The valence bands are as high at Z, to within 0.01 eV.", "The remaining notes are on the crystal's structure and ground state.", "The crystal lies 25 meV per atom above another structure of this formula, a measured one (COD 4000954) in space group Pnma."]}, "run_times": {"this_property": ["HSE06 single point with band energies, 6 runs (6 atoms, 108 k-points): from 7 s (bands at 6 k-points) to 23 s (bands at 4 k-points) on 16 vCPUs, summing to 96 s.", "r²SCAN+SOC single point with band energies (6 atoms, 96 k-points, with a search for the band edges over many further k-points): 5 s on 16 vCPUs (Intel Xeon).", "HSE06+SOC single point with band energies, 4 runs (6 atoms, 108 k-points): from 32 s (bands at 1 k-point) to 46 s (bands at 6 k-points) on 16 vCPUs (AMD EPYC), summing to 2.6 min.", "Together these used 69 vCPU-minutes."]}}